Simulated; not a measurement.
{"formula": "Li2WO3(TeO3)", "space_group": "P2_1/c", "property": "large polarons", "method": {"name": "r²SCAN, by Fröhlich's model and Feynman's solution of it, from the band masses, the Born charges and the vibrations at Γ", "program": "dft", "known_error": "In our tests on six simple semiconductors and halides, the electrons' coupling lay within 20% of the value that follows from measurements in five (listed by Devreese, arXiv:cond-mat/0004497) and was half of it in CuCl (whose measured phonon we took from memory), and holes, edges of d or f bands and compounds of Pb, Bi or Po weren't tested."}, "notes": ["Spin–orbit coupling is left out. Where an edge is made of the levels of W or Te, other than s levels, it can change that carrier's mass severalfold, and the other values change with the mass.", "Masses are in electron masses, at the polar phonons' energy from each band edge, and α is the Fröhlich coupling. The model leaves out short-range forces, which can trap a carrier whatever its α.", "Here k is in the reciprocal vectors of the cell that is given.", "The remaining notes are on the crystal's structure and ground state.", "In a wide-gap oxide of Ti, V, Nb, Ta, Mo or W, the gap in r²SCAN is typically 0 to 15% below the measured edge of absorption, by our tests.", "With spin–orbit coupling a gap in r²SCAN is usually too narrow, so it needn't be nearer the real one than the gap without."], "caution": "The crystal's structure or ground state is in some doubt; see the notes after the results.", "values": {"electron_frohlich_coupling": null, "electron_polaron_binding_meV": null, "electron_polaron_mass_m_e": null, "hole_frohlich_coupling": 4.03, "hole_polaron_binding_meV": 259, "hole_polaron_mass_m_e": 5.4, "mean_longitudinal_polar_phonon_meV": 61}, "structure": {"cell": {"a": 5.39, "b": 12.977, "c": 8.507, "beta": 124.83}, "sites": [["Li", "4e", 0.0423, 0.0674, 0.2391], ["Li", "4e", 0.262, 0.1449, 0.0192], ["W", "4e", 0.4756, 0.0926, 0.7567], ["Te", "4e", 0.1805, 0.7041, 0.932], ["O", "4e", 0.1582, 0.0564, 0.7629], ["O", "4e", 0.1928, 0.6924, 0.7092], ["O", "4e", 0.2214, 0.2486, 0.6917], ["O", "4e", 0.3058, 0.0211, 0.1622], ["O", "4e", 0.314, 0.0928, 0.5087], ["O", "4e", 0.3299, 0.6569, 0.4678]], "relaxed_in": "r²SCAN", "starting_structure": "a measured one from the Crystallography Open Database"}, "ground_state": {"method": "r²SCAN", "program": "dft", "energy_above_hull_meV_per_atom": 0, "magnetic_order": "none"}, "notes_on_the_results": {"notes": ["ε∞ is 3.82 and ε₀ is 14.3, and 1/ε∞ − 1/ε₀, as a mean over directions, is 0.190. The longitudinal polar modes that screen most lie between 28 and 113 meV. One mean stands for them only roughly.", "Electrons, at a point near k = (0.02, 0.06, −0.41): by our interpolation, one of their bands is flat, or curves the other way, in some direction, so no mass is given, and the model isn't applied.", "Holes, at Γ: the conductivity mass is 1.9, and α uses ⟨√m⟩² = 1.9. Summed over the polar modes, α is 4.03, and with a mean phonon of 61 meV the length √(ħ/2mω) is 5.8 Å. The polaron is bound by 259 meV, and its mass is 5.4. With the band's anisotropy, the coupling adds to the polaron's mass, to first order, as α = 4.48 would in a round band. By direction and band, the masses run from about 1.1 to 4.6 or more, so one mass stands for them only roughly. So heavy a carrier, with so short a length, may really be a small polaron, which this model doesn't describe.", "Each band within 0.12 eV of an edge is calculated out to 0.4 Å⁻¹ from it, and interpolated smoothly between the calculated directions. The conductivity mass is from the carriers' mean squared speed in those bands, by Boltzmann's weights. Their kT is set to two fifths of the phonons' energy, so that a parabolic band's current would be carried at that energy.", "For the coupling and the range of masses, a band is taken as a parabola in each direction, which understates α and the polaron's mass where it flattens further out. Where it doesn't reach the phonons' energy, the parabola is fitted where it comes nearest to that, and is rough. In the coupling, a split-off band counts by its Boltzmann factor at 300 K, or is left out if it's over 0.04 eV away and flat in some direction. A polaron's mass is the conductivity mass times the factor that Feynman's whole solution gives for the ellipsoid that best fits its band.", "The remaining notes are on the crystal's structure and ground state.", "The ground state's band edges weren't searched for again with spin–orbit coupling, so its gap with that may be too wide."]}, "run_times": {"this_property": ["r²SCAN DFPT Γ-point phonons, permittivity and Born charges with their ground state (40 atoms, 20 k-points, further k-points of its own for the field's response): 1.8 min on 16 vCPUs (AMD EPYC).", "r²SCAN single point with band energies, 5 runs (40 atoms, 20 k-points): from 14 s (bands at 22 k-points) to 1.7 min (bands at 393 k-points) on 16 vCPUs (Intel Xeon), summing to 3.8 min.", "r²SCAN single point with band energies (40 atoms, 20 k-points, bands at 1 k-point): 26 s on 4 vCPUs (Intel Xeon).", "Together these used 91 vCPU-minutes."]}}